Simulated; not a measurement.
{"formula": "Y5Co5Ga", "space_group": "Cmcm", "property": "core-level shift in X-ray photoemission", "of": {"line": "Ga 2p", "reference": "gallium, in space group 64"}, "method": {"name": "r²SCAN without spin–orbit coupling, with a core electron lifted to the Fermi level on one atom in a supercell of 132 atoms, and the valence electrons relaxed (ΔSCF). Our own script subtracts the reference crystal's result", "program": "VASP 6.6.1", "known_error": "Our only tests on magnets were ten lines of Fe, Co, Ni, NiO, Co₃Sn₂S₂, CuBi₂O₄ and VN (to which r²SCAN gives moments), of which divalent Cu's lay 1.5 eV below the measured one, and the others from 0.7 below to 0.4 above, while in ionic oxides without moments most lines were about 1 eV too high."}, "notes": ["A positive shift is a higher binding energy than the reference's. The initial-state part is from the level's depth in the ground state, and the screening part is positive where the hole is screened less well than in the reference. Satellites, vibrations and surfaces are left out.", "The level's depth is from the crystal's own cell, and the screening part from two runs of the supercell with the same settings, with the hole and without. There the hole's atom is a species of its own, and the others may have softer PAW files.", "The reference was calculated at its measured structure.", "The remaining notes are on the crystal's structure and ground state.", "r²SCAN puts the magnetic metals Cr, Fe and Co too low in energy beside many of their compounds, so one that has been made can seem unstable, most of all where that element is among its competing phases.", "r²SCAN can give a metal moments that are too large, or that the real one lacks, and can choose the wrong order."], "structure": {"cell": {"a": 4.232, "b": 10.272, "c": 20.062}, "sites": [["Y", "4c", 0, 0.269, 0.25], ["Y", "8f", 0, -0.0168, 0.1547], ["Y", "8f", 0, 0.2734, 0.0662], ["Co", "4c", 0, 0.5744, 0.25], ["Co", "8f", 0, 0.3234, 0.6519], ["Co", "8f", 0, 0.4348, 0.5536], ["Ga", "4a", 0, 0, 0]], "relaxed_in": "r²SCAN", "starting_structure": "a measured one from the Crystallography Open Database"}, "values": {"binding_energy_from_the_fermi_level_eV": 1115.67, "binding_energy_shift_eV": -0.73, "initial_state_part_eV": -0.63, "screening_part_eV": -0.1, "counted_from": "the Fermi level", "reference_counted_from": "the Fermi level"}, "ground_state": {"method": "r²SCAN", "program": "our DFT code", "energy_above_hull_meV_per_atom": 51, "magnetic_order": "antiferromagnetic"}, "notes_on_the_results": {"notes": ["The spins were started in the crystal's antiferromagnetic order. The reference, gallium, is calculated with no moments allowed, so any shift includes what the moments themselves do."]}, "run_times": {"this_property": ["VASP, r²SCAN ground state with its core levels, 2 runs: 2.0 min (4 atoms, 2,700 k-points) and 2.9 h (44 atoms, 108 k-points, spin-polarised) on 16 vCPUs (AMD EPYC).", "VASP, r²SCAN ΔSCF core-level binding energy from a ground state and a core-hole run (132 atoms, 12 k-points, spin-polarised): 7.4 h on 32 vCPUs (Intel Xeon).", "VASP, r²SCAN ΔSCF core-level binding energy from a ground state and a core-hole run (32 atoms, 36 k-points): 2.7 min on 16 vCPUs (AMD EPYC).", "Together these used 285 vCPU-hours.", "Its runs, timed or not, include those on its reference."]}}